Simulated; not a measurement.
{"formula": "HfPtGe", "space_group": "Pnma", "property": "optical response and colour of a metal", "method": {"name": "r²SCAN", "program": "dft", "known_error": "In our tests on 21 metals, its reflectance near 633 nm missed the measured one by 4 percentage points in the median, but by 19 to 28 in copper, TiN and AuAl₂, and in an earlier test by 38 in VN."}, "notes": ["The spectrum is that of independent particles, without local fields or spin–orbit coupling. The free electrons' damping isn't calculated, but taken as 0.1 eV. The transitions between bands are smeared by 0.1 eV, and their lifetimes, which would smooth peaks and dips, are left out.", "A reflectance is a flat surface's at normal incidence, and the colour is that of its mirror reflection in daylight. They and ε are means over polarisations. The film is free-standing and has that mean ε, and the sunlight is AM1.5G. The sphere is far smaller than the wavelength, and a value for a range is a mean over photon energy.", "The remaining notes are on the crystal's structure and ground state.", "A real form can lie above another if it is made at high pressure or temperature. DFT can also misrank two forms, as r²SCAN puts rutile above anatase, and hcp Co above bcc."], "caution": "Some of these results are doubtful; see the notes after them.", "values": {"unscreened_plasma_energy_of_free_electrons_eV": null, "polarisation_of_plasmon_and_onset": "none, as they are those of the mean ε", "lowest_plasmon_eV": null, "interband_onset_eV": null, "reflectance_percent": {"450 nm": 47, "550 nm": 52, "633 nm": 53, "650 nm": 53}, "permittivity_at_633_nm": {"ε1": 9.8, "ε2": 23}, "interband_ε2": {"0.5 eV": 27, "0.75 eV": 19, "1 eV": 19, "1.25 eV": 25, "1.5 eV": 30, "2 eV": 22, "3 eV": 18, "5 eV": 11}, "colour_CIELAB": {"L*": 77, "a*": 1, "b*": 4, "C*": 4}, "sunlight_absorbed_by_an_opaque_piece_percent": 48, "daylight_through_a_10_nm_film_percent": 21, "width_of_hyperbolic_range_eV": 0.0, "absorption_of_a_small_sphere_in_water_um2_per_um3": {"400 to 700 nm": 11, "700 to 1350 nm": 2.9}, "mean_interband_ε2_from_800_to_2500_nm": 23}, "structure": {"cell": {"a": 6.632, "b": 3.964, "c": 7.665}, "sites": [["Hf", "4c", 0.0288, 0.25, 0.183], ["Pt", "4c", 0.1438, 0.25, 0.5651], ["Ge", "4c", 0.2507, 0.25, 0.8789]], "relaxed_in": "r²SCAN", "starting_structure": "a calculated one from the Materials Project"}, "ground_state": {"method": "r²SCAN", "program": "dft", "energy_above_hull_meV_per_atom": 108, "magnetic_order": "none"}, "notes_on_the_results": {"notes": ["In this method it is a semimetal, whose few free carriers depend on how the Fermi level is smeared. Their plasma energy comes out about 1.0 eV (0.9 along a, 1.2 along b and 0.9 along c), which is too rough to count as a value, and the plasmon gets none either.", "Up to 8 eV, the mean ε₂ of the transitions between bands has a local peak of 30 at 1.5 eV. It is already over 1 at 0.3 eV, the lowest energy that is looked at, so no onset is given.", "At 633 nm, by axis, ε is −0.27 + 25i along a, 9.8 + 21i along b and 20 + 22i along c. Depending on the polarisation, it reflects 58% along a, 49% along b and 51% along c, a contrast of 8 points by the unrounded values.", "The absorption of a small sphere of it in water has no strong, clear peak between 0.5 and 5 eV, but rises to 41 μm² per μm³ by 5 eV. The sphere's plasmon needs ε₁ near −3.5 and a small ε₂.", "From 5.14 eV to 5.94 eV, ε₁ is negative for one polarisation and positive for another, and that is the widest of several such stretches. But to count as hyperbolic it has to be larger in size than ε₂ in both, and no such range is 0.05 eV wide. Within that stretch it comes nearest at 5.44 eV, where ε is −0.33 + 10i along a, 2.2 + 9.4i along b and 0.28 + 8.9i along c.", "The remaining notes are on the crystal's structure and ground state.", "The crystal lies 108 meV per atom above another structure of this formula, one built by analogy with a form of TiPtGe, in space group F-43m."]}, "run_times": {"this_property": ["r²SCAN single point with independent-particle optics (12 atoms, 320 k-points, 100 empty bands): 72 min on 16 vCPUs (AMD EPYC)."]}}